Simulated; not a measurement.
{"title": "Sn in place of Si, by its depth in Si(001)-2×1, with its top two layers of Ge", "sort": "surface segregation", "process": "epitaxy on Si from the vapour, or its doping, pretreatment or contamination", "equation": "Sn (deep) + Si (shallow) → Sn (shallow) + Si (deep)", "surface": "Si(001)-2×1, with its top two layers of Ge: rows of dimers, eight to a cell. It is clean.", "series": [{"series": "surface segregation, as the dopant changes (crystal: Si; face: (001)-2×1; cover: none; top layers: with its top two layers of Ge; where the dopant replaces only Si, whose outermost layer is the buried third one)", "what_changes": "the dopant", "here": "Sn"}, {"series": "surface segregation, as the top layers change (dopant: Sn; crystal: Si; face: (001)-2×1; cover: none)", "what_changes": "the top layers", "here": "with its top two layers of Ge, where the dopant replaces only Si, whose outermost layer is the buried third one"}], "method": {"slab": "The slab has 14 atomic layers, and was built at the bulk's r²SCAN+rVV10 lattice constants. Its lowest two layers are held, as is the underside's ending of H. The top's reconstruction and cover were chosen, and weren't tested against others. The dopant was relaxed from the lattice's sites. No other form, such as an interstitial, was searched for. For this record DFT relaxed all but the 64 held atoms of the slab's 256 (SnGe₃₂Si₁₉₁H₃₂), in a periodic cell of 15.37 by 15.37 Å at 90° (2.36 nm²) that is 32.5 Å high.", "dft": "Plane-wave PAW DFT in our DFT code, with a cutoff of 510 eV (around which the plane waves fade out), the single k-point (0.25, 0.25), Gaussian smearing of 0.02 eV and a dipole correction. Structures were converged on r²SCAN+rVV10's own forces, to 0.03 eV/Å unless a doubt says otherwise, by our optimiser, in which a learned potential only chooses the next point. Each energy is then a single point with a search for lower electronic states, magnetic ones included. The values in HSE06-D3(BJ), rev-vdW-DF2 and RPBE are such single points on r²SCAN+rVV10's structures, and not those methods' own minima or saddles. RPBE has no dispersion term, so can put a state that dispersion binds, as it does a large adsorbed molecule, far too high.", "search": "Each slab was relaxed by DFT from the built lattice, with no search for rebuilt forms, so a lower form may exist."}, "known_errors": ["This sort of step missed our check against measurements. Against 6 measured segregation enthalpies on Si(001) and Ge(001), r²SCAN+rVV10 was off by 0.29 eV on average (53% of their mean size), and too low in 4. On the same structures the error was 0.30 eV (53%) in HSE06-D3(BJ), 0.26 eV (47%) in rev-vdW-DF2, 0.28 eV (51%) in RPBE. Of 9 differences over 0.3 eV between those cases, r²SCAN+rVV10 had the right sign in 8, and was off by 0.39 eV (72%) on average. The references are all one laboratory's, from growth that may not have reached equilibrium, and no compound was checked.", "On our structures, mostly of non-metals, VASP's single points repeated 133 of r²SCAN+rVV10's barriers to 0.008 eV on average (1% of their mean size), and 159 reaction energies to 0.012 eV (1%). A finer k-mesh moved such values by under 0.01 eV on average (under 1%), and by 0.17 eV at most.", "Segregation energies can depend more on the k-mesh than that average, where the dopant gives a carrier. A dopant can also give its carrier to the surface's own states, and its energy then needn't have levelled off by the deep reference's layer.", "Energies are electronic ones, extrapolated to no smearing, with no zero-point, thermal or entropy terms and no spin–orbit coupling. They hold for this slab and coverage, and the slab's size wasn't varied for this case."], "values": [{"quantity": "segregation energy to the third atomic layer (between the dimer rows)", "definition": "The neutral slab's energy with the Sn atom there, less that with it in the ninth atomic layer, so it's negative where the shallower site is favoured. There is one Sn atom to 236 Å² of the face, so neither state is the dilute bulk's.", "eV": {"r²SCAN+rVV10": -0.3, "HSE06-D3(BJ)": -0.27, "rev-vdW-DF2": -0.32, "RPBE": -0.33}, "agreement": "The slab's 3 methods with dispersion agree on the sign, and span 0.05 eV, or 17% of r²SCAN+rVV10's value. RPBE, without dispersion, has the same sign as r²SCAN+rVV10."}, {"quantity": "segregation energy to the third atomic layer (under a dimer row)", "definition": "As for the value before, at this site.", "eV": {"r²SCAN+rVV10": -0.31, "HSE06-D3(BJ)": -0.19, "rev-vdW-DF2": -0.37, "RPBE": -0.35}, "agreement": "The slab's 3 methods with dispersion agree on the sign, and span 0.18 eV, or 58% of r²SCAN+rVV10's value. RPBE, without dispersion, has the same sign as r²SCAN+rVV10."}, {"quantity": "segregation energy to the fourth atomic layer (between the dimer rows)", "definition": "As for the value before, at this site.", "eV": {"r²SCAN+rVV10": -0.17, "HSE06-D3(BJ)": -0.16, "rev-vdW-DF2": -0.16, "RPBE": -0.17}, "agreement": "The slab's 3 methods with dispersion agree on the sign, and span 0.01 eV, or 6% of r²SCAN+rVV10's value. RPBE, without dispersion, has the same sign as r²SCAN+rVV10."}, {"quantity": "segregation energy to the fourth atomic layer (under a dimer row)", "definition": "As for the value before, at this site.", "eV": {"r²SCAN+rVV10": 0.03, "HSE06-D3(BJ)": 0.06, "rev-vdW-DF2": -0.02, "RPBE": -0.03}, "agreement": "The slab's 3 methods with dispersion lie on both sides of zero, and span 0.08 eV."}, {"quantity": "segregation energy to the sixth atomic layer", "definition": "As for the value before, at this site.", "eV": {"r²SCAN+rVV10": -0.02, "HSE06-D3(BJ)": -0.03, "rev-vdW-DF2": -0.04, "RPBE": -0.04}, "agreement": "The slab's 3 methods with dispersion agree on the sign, and span 0.02 eV."}], "states": {"about": "All of these are r²SCAN+rVV10's, unless a key names another method. An atom's number is its place in the cell, and a bonded neighbour is any atom within about 1.3 times the sum of the covalent radii, which at a saddle can be a mere contact. Bader's charges are left out where their basins were doubtful, and on a slab with covalent bonds between like atoms, where their signs can mislead. Löwdin's are on another scale, and are too positive by the electrons that their orbitals miss, as their mean shows. A slab's gap and edges are those of the whole thin slab at its k-points, surface states and underside included, so they aren't the material's own. Those points omit Γ, so they can overstate even the slab's gap, and serve only to compare states. The dipole is the whole cell's, and is positive where its positive end is on top.", "each": [{"state": "Sn in the third atomic layer (between the dimer rows)", "formula": "SnGe₃₂Si₁₉₁H₃₂", "forms_relaxed_by_dft": 2, "bonded_neighbours_Å": {"Sn38": "Si58 2.56, Si54 2.56, Ge23 2.58, Ge22 2.58"}, "loewdin_charges_e": {"Sn38": 0.23, "mean of all atoms": 0.04}, "gap_eV": {"r²SCAN+rVV10": 0.73, "HSE06-D3(BJ)": 1.11}, "band_edges_from_the_vacuum_eV": {"r²SCAN+rVV10": {"highest_filled": -5.01, "lowest_empty": -4.28}, "HSE06-D3(BJ)": {"highest_filled": -5.13, "lowest_empty": -4.02}}, "dipole_e_Å": 0.0, "positions_Å": "Ge22 3.63 5.93 23.57; Ge23 7.90 5.60 23.57; Sn38 5.77 5.77 22.12; Si54 5.74 3.73 20.58; Si58 5.79 7.80 20.58"}, {"state": "Sn in the third atomic layer (under a dimer row)", "formula": "SnGe₃₂Si₁₉₁H₃₂", "forms_relaxed_by_dft": 2, "bonded_neighbours_Å": {"Sn39": "Si55 2.56, Si59 2.56, Ge23 2.70, Ge24 2.70, Ge8 3.08, Ge11 3.08"}, "loewdin_charges_e": {"Sn39": 0.24, "mean of all atoms": 0.04}, "gap_eV": {"r²SCAN+rVV10": 0.81, "HSE06-D3(BJ)": 1.18}, "band_edges_from_the_vacuum_eV": {"r²SCAN+rVV10": {"highest_filled": -5.08, "lowest_empty": -4.27}, "HSE06-D3(BJ)": {"highest_filled": -5.19, "lowest_empty": -4.01}}, "dipole_e_Å": -0.05, "positions_Å": "Ge8 10.62 3.92 24.25; Ge11 8.59 7.61 24.25; Ge23 7.51 5.57 23.69; Ge24 11.71 5.96 23.69; Sn39 9.61 5.77 22.00; Si55 9.57 3.74 20.43; Si59 9.65 7.79 20.43"}, {"state": "Sn in the fourth atomic layer (between the dimer rows)", "formula": "SnGe₃₂Si₁₉₁H₃₂", "forms_relaxed_by_dft": 2, "bonded_neighbours_Å": {"Sn58": "Si75 2.55, Si42 2.55, Si38 2.55, Si74 2.56"}, "loewdin_charges_e": {"Sn58": 0.18, "mean of all atoms": 0.04}, "gap_eV": {"r²SCAN+rVV10": 0.7, "HSE06-D3(BJ)": 1.07}, "band_edges_from_the_vacuum_eV": {"r²SCAN+rVV10": {"highest_filled": -4.99, "lowest_empty": -4.29}, "HSE06-D3(BJ)": {"highest_filled": -5.11, "lowest_empty": -4.03}}, "dipole_e_Å": -0.01, "positions_Å": "Si38 5.77 5.61 22.17; Si42 5.77 9.76 22.17; Sn58 5.80 7.69 20.69; Si74 3.78 7.69 19.13; Si75 7.79 7.69 19.11"}, {"state": "Sn in the fourth atomic layer (under a dimer row)", "formula": "SnGe₃₂Si₁₉₁H₃₂", "forms_relaxed_by_dft": 2, "bonded_neighbours_Å": {"Sn59": "Si76 2.52, Si75 2.54, Si43 2.55, Si39 2.55"}, "loewdin_charges_e": {"Sn59": 0.17, "mean of all atoms": 0.04}, "gap_eV": {"r²SCAN+rVV10": 0.76, "HSE06-D3(BJ)": 1.13}, "band_edges_from_the_vacuum_eV": {"r²SCAN+rVV10": {"highest_filled": -5.05, "lowest_empty": -4.29}, "HSE06-D3(BJ)": {"highest_filled": -5.16, "lowest_empty": -4.03}}, "dipole_e_Å": -0.03, "positions_Å": "Si39 9.61 5.59 22.00; Si43 9.61 9.79 22.00; Sn59 9.67 7.69 20.56; Si75 7.55 7.69 19.15; Si76 11.74 7.69 19.13"}, {"state": "Sn in the sixth atomic layer", "formula": "SnGe₃₂Si₁₉₁H₃₂", "forms_relaxed_by_dft": 2, "bonded_neighbours_Å": {"Sn87": "Si102 2.53, Si71 2.53, Si75 2.53, Si103 2.54"}, "loewdin_charges_e": {"Sn87": 0.17, "mean of all atoms": 0.04}, "gap_eV": {"r²SCAN+rVV10": 0.74, "HSE06-D3(BJ)": 1.11}, "band_edges_from_the_vacuum_eV": {"r²SCAN+rVV10": {"highest_filled": -5.03, "lowest_empty": -4.29}, "HSE06-D3(BJ)": {"highest_filled": -5.15, "lowest_empty": -4.03}}, "dipole_e_Å": -0.01, "positions_Å": "Si71 7.67 3.70 19.32; Si75 7.63 7.83 19.33; Sn87 7.66 5.77 17.86; Si102 5.63 5.76 16.37; Si103 9.74 5.76 16.42"}, {"state": "Sn in the ninth atomic layer", "formula": "SnGe₃₂Si₁₉₁H₃₂", "forms_relaxed_by_dft": 2, "bonded_neighbours_Å": {"Sn139": "Si122 2.53, Si151 2.53, Si155 2.53, Si123 2.53"}, "loewdin_charges_e": {"Sn139": 0.17, "mean of all atoms": 0.04}, "gap_eV": {"r²SCAN+rVV10": 0.74, "HSE06-D3(BJ)": 1.12}, "band_edges_from_the_vacuum_eV": {"r²SCAN+rVV10": {"highest_filled": -5.04, "lowest_empty": -4.3}, "HSE06-D3(BJ)": {"highest_filled": -5.16, "lowest_empty": -4.04}}, "dipole_e_Å": -0.01, "positions_Å": "Si122 5.62 7.69 15.23; Si123 9.75 7.69 15.26; Sn139 7.69 7.69 13.79; Si151 7.69 5.63 12.32; Si155 7.69 9.74 12.32"}]}, "run_times": ["r²SCAN+rVV10 relaxation in our DFT code, with the learned potential PET-MAD choosing the steps, 12 runs (256 atoms): 134 to 561 s each on 16 vCPUs (AMD EPYC, Intel Xeon).", "r²SCAN+rVV10 single point in our DFT code, with a search for lower electronic states, 12 runs (256 atoms): 245 to 704 s each on 16 vCPUs (AMD EPYC, Intel Xeon).", "rev-vdW-DF2 single point in our DFT code, with a search for lower electronic states, 6 runs (256 atoms): 153 to 438 s each on 16 vCPUs (AMD EPYC, Intel Xeon).", "RPBE single point in our DFT code, with a search for lower electronic states, 6 runs (256 atoms): 161 to 350 s each on 16 vCPUs (AMD EPYC, Intel Xeon).", "HSE06-D3(BJ) single point in our DFT code, with a search for lower electronic states, 6 runs (256 atoms): 39 to 55 s each on one H100."]}